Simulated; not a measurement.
{"formula": "Na2Pd2USe4", "space_group": "C2/m", "property": "electric field gradients and quadrupole couplings", "method": {"name": "r²SCAN", "program": "dft", "known_error": "In our tests on 74 crystals, none a known magnet or with a U, 83 quadrupole couplings lay typically 10% from the measured ones, but small ones can be far off, and in four salts with nearly degenerate d orbitals Fe's Mössbauer splittings were mostly 1.6 to 3 times too large."}, "notes": ["The gradients are for atoms at rest. Vzz is the tensor's principal value of largest size. A coupling is the size of eQVzz/h, for the isotope's tabulated quadrupole moment Q (Stone, IAEA, INDC(NDS)-0833, 2021). A site's number counts its element's sites in the structure's order.", "Spin–orbit coupling is left out, which can move the gradients at and beside U. In our tests it moved some heavy elements' by next to nothing, and Bi's in Bi₂Se₃ by over half.", "The gradients are those of the magnetic state, whose order, uneven filling of the orbitals or slight distortion can give a site a gradient or an asymmetry that the structure's symmetry forbids. Where it makes a site's atoms differ, the largest is given. An NQR line leaves out the hyperfine field of that order, which would split it.", "The remaining notes are on the crystal's structure and ground state.", "A partly filled 5f shell has several states in r²SCAN, and a calculation can end in one that is up to 0.1 eV per atom above the lowest, with another gap and another ranking of the magnetic orders. In our tests, r²SCAN's volumes for metals with moments on uranium ran from 4% too small to 7% too large.", "DFT can miss strong correlation in the 5f bands of uranium, so the real states at the Fermi level may be quite different.", "r²SCAN can give a metal moments that are too large, or that the real one lacks, and can choose the wrong order."], "caution": "Some of these results are doubtful; see the notes after them.", "structure": {"cell": {"a": 14.572, "b": 4.05, "c": 7.446, "beta": 111.99}, "sites": [["Na", "4i", 0.1335, 0, 0.5758], ["Pd", "4i", 0.3079, 0, 0.973], ["U", "2a", 0, 0, 0], ["Se", "4i", 0.2021, 0, 0.2276], ["Se", "4i", 0.4844, 0, 0.2519]], "relaxed_in": "r²SCAN", "starting_structure": "a calculated one from the Alexandria database"}, "values": {"sites": {"Na": {"Vzz_1e21_V_per_m2": -0.39, "asymmetry": 0.08, "Vzz_axis": "at 57° to its shortest bond (to Se)", "isotope": "23Na", "quadrupole_coupling_size_MHz": 0.983, "highest_NQR_line_MHz": 0.492}, "Pd": {"Vzz_1e21_V_per_m2": null}, "U": {"Vzz_1e21_V_per_m2": null}, "Se1": {"Vzz_1e21_V_per_m2": -15.8, "asymmetry": 0.87}, "Se2": {"Vzz_1e21_V_per_m2": 6.07, "asymmetry": 0.41}}}, "ground_state": {"method": "r²SCAN", "program": "dft", "energy_above_hull_meV_per_atom": 76, "magnetic_order": "antiferromagnetic"}, "notes_on_the_results": {"notes": ["In 10²¹ V/m², Vzz comes out as +7.19 (asymmetry 0.38) at Pd. That isn't given as a value, since it's what is left of large parts that cancel, on which our codes have disagreed.", "In 10²¹ V/m², Vzz comes out as +17.1 (asymmetry 0.71) at U. That isn't given as a value, since the f shell may be partly filled, and this calculation can't be relied on for which of its orbitals are filled.", "At Se1 and Se2, a coarser mesh of k-points may change the gradient by up to a quarter, or by 0.04 × 10²¹ V/m² where it is small.", "Where the asymmetry is near 1, Vzz's sign and axis say little.", "The remaining notes are on the crystal's structure and ground state.", "The ground state's moments on uranium are the spins alone, without the orbital moments that spin–orbit coupling brings. The real moments on uranium, and their order, may be quite different, and in many such metals they vanish."]}, "run_times": {"this_property": ["r²SCAN single point with electric field gradients (18 atoms, 504 k-points, spin-polarised): 12 min on 32 vCPUs (AMD EPYC).", "r²SCAN single point with electric field gradients (18 atoms, 252 k-points, spin-polarised): 3.9 min on 16 vCPUs (Intel Xeon).", "r²SCAN single point with electric field gradients, with its SCF unconverged (18 atoms, 252 k-points, spin-polarised): 13 min on 16 vCPUs (Intel Xeon).", "Together these used 11 vCPU-hours."]}}